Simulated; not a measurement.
{"formula": "Sn2SeS", "space_group": "P2_1/m", "property": "band gap", "method": {"name": "HSE06, without phonons or spin–orbit coupling, but for the values that name the coupling", "program": "dft"}, "notes": ["HSE06's band edges were sought on its k-mesh, at points where the ground state's bands lie at or near their edges, and where its own levels pointed to a narrower gap. So a place that symmetry doesn't fix is usually taken from those bands, and is only rough.", "The change that spin–orbit coupling makes to the gap is from HSE06 made self-consistent with it.", "Coordinates of k are in the reciprocal axes of the conventional cell."], "structure": {"cell": {"a": 4.536, "b": 4.039, "c": 11.308, "beta": 90.18}, "sites": [["Sn", "2e", 0.1095, 0.25, 0.3748], ["Sn", "2e", 0.3598, 0.25, 0.8895], ["Se", "2e", 0.4822, 0.25, 0.6506], ["S", "2e", 0.011, 0.25, 0.1445]], "relaxed_in": "r²SCAN+rVV10", "starting_structure": "a calculated one from the Open Quantum Materials Database"}, "values": {"band_gap_eV": 0.94, "gap_type": "indirect", "valence_top_at": "zone-boundary point k = (0.5, 0, −0.5)", "conduction_bottom_at": "near k = (0, 0.33, 0)", "least_direct_gap_eV": 1.42, "least_direct_gap_at": "near k = (0, 0.31, 0)", "band_gap_with_spin_orbit_eV": 0.93, "least_direct_gap_with_spin_orbit_eV": 1.4}, "ground_state": {"method": "r²SCAN+rVV10", "program": "dft", "energy_above_hull_meV_per_atom": 4, "band_gap_eV": 0.78, "band_gap_with_spin_orbit_eV": 0.76, "magnetic_order": "none"}, "notes_on_the_results": {"on_the_method": {"known_error": "In our tests on 27 semiconductors to which it gave under 1 eV, HSE06 missed the measured gap by 0.2 eV on average."}}, "run_times": {"this_property": ["HSE06 single point with band energies, 2 runs (8 atoms): 12 s (18 k-points, bands at 2 k-points) and 29 s (72 k-points, bands at 7 k-points) on 16 vCPUs (AMD EPYC).", "HSE06+SOC single point with band energies (8 atoms, 18 k-points, bands at 2 k-points): 59 s on 16 vCPUs (AMD EPYC).", "Together these used 27 vCPU-minutes."]}}